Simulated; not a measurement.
{"formula": "Mg2MnSnO6", "space_group": "R3", "property": "dielectric response", "method": {"name": "r²SCAN+U (U = 1.7 eV on Mn) finite displacements for the vibrations and the Born charges, by forces and Berry phases, and HSE06 perturbation theory for the electronic permittivity, at 0 K, in its magnetic order", "program": "dft", "known_error": "In our tests of this method on magnetic insulators in which HSE06 gave a value, most of them with a U, the electronic permittivity was typically 5% from the measured one (12 crystals, whose mean errors reached 10%), and the static one typically 7% (15, many measured at room temperature, whose mean errors reached 21%)."}, "notes": ["Perturbation theory here doesn't take r²SCAN with spin, so the electronic permittivity is HSE06's, on the same structure.", "The indices and the reflectance, at normal incidence, hold well below the gap and above the vibrations, and the polarisability is by Clausius and Mossotti's relation. A single permittivity is a mean over directions, and the single index and the reflectance follow from the mean electronic permittivity. The principal indices are listed lowest first, and the birefringence is their spread.", "Tensors have x along a and y in the plane of a and b, and a Born tensor is that of the atom at its site's listed position, with a row for each direction of the field. An element's sites are numbered in the structure's order.", "The listed frequencies are harmonic, at Γ and transverse, with each degenerate set given once. Stability away from Γ wasn't calculated.", "The static permittivity is for a cell that keeps its shape, so it leaves out any part from a piezoelectric strain.", "The values leave out spin–orbit coupling.", "The remaining notes are on the crystal's structure and ground state.", "In our tests on oxides, the gap in r²SCAN with a U missed measured ones by 0.5 eV on average, and was about as often too wide as too narrow.", "r²SCAN+U can choose the wrong magnetic order, or give one to a crystal that really has none."], "structure": {"cell": {"a": 5.111, "c": 13.644}, "sites": [["Mg", "3a", 0, 0, 0], ["Mg", "3a", 0, 0, 0.4959], ["Mn", "3a", 0, 0, 0.7028], ["Sn", "3a", 0, 0, 0.2087], ["O", "9b", 0.0383, 0.3402, 0.7721], ["O", "9b", 0.0465, 0.6753, 0.2769]], "relaxed_in": "r²SCAN+U (U = 1.7 eV on Mn)", "starting_structure": "a calculated one from the Alexandria database"}, "values": {"static_permittivity": 13.0, "electronic_permittivity": 4.7, "ionic_permittivity": 8.28, "refractive_index": 2.17, "principal_refractive_indices": [2.159, 2.159, 2.189], "birefringence": 0.03, "reflectance_below_the_gap": 0.136, "electronic_polarisability_Å3_per_formula_unit": 13.6, "static_permittivity_tensor": [[11.9, 0, 0], [0, 11.9, 0], [0, 0, 15.1]], "electronic_permittivity_tensor": [[4.66, 0, 0], [0, 4.66, 0], [0, 0, 4.79]], "born_charges_e": [{"site": "Mg1", "mean": 1.99, "tensor": [[2.22, -0.12, 0], [0.12, 2.22, 0], [0, 0, 1.53]]}, {"site": "Mg2", "mean": 2.13, "tensor": [[2.01, 0.3, 0], [-0.3, 2.01, 0], [0, 0, 2.36]]}, {"site": "Mn", "mean": 4.08, "tensor": [[4.04, 0.81, 0], [-0.81, 4.04, 0], [0, 0, 4.16]]}, {"site": "Sn", "mean": 4.9, "tensor": [[4.72, -1.17, 0], [1.17, 4.72, 0], [0, 0, 5.24]]}, {"site": "O1", "mean": -2.21, "tensor": [[-1.71, 0.28, 0.27], [0.21, -2.71, -1.01], [0.41, -1.02, -2.22]]}, {"site": "O2", "mean": -2.15, "tensor": [[-2.57, 0.26, -0.85], [0.21, -1.68, 0.39], [-0.84, 0.48, -2.21]]}], "infrared_active_frequencies_cm-1": [216, 251, 301, 308, 309, 319, 342, 405, 414, 436, 466, 467, 502, 546, 547, 565, 647, 709], "permittivity_that_each_adds": [0.36, 0.87, 0.17, 0.19, 1.87, 0.43, 0.12, 0.02, 0.0, 0.07, 1.61, 0.31, 1.23, 0.03, 0.19, 0.6, 0.21, 0.01], "other_optical_frequencies_cm-1": [], "highest_polar_longitudinal_frequency_cm-1": 750}, "ground_state": {"method": "r²SCAN+U", "program": "dft", "energy_above_hull_meV_per_atom": 63, "magnetic_order": "ferromagnetic"}, "notes_on_the_results": {"notes": ["Of the 8.28 that the ions add to the mean permittivity, 1.87 comes from the vibration at 309 cm⁻¹ (kinetic energy 45% O and 39% Mg), 1.61 from that at 466 cm⁻¹ (73% O and 18% Mg) and 1.23 from that at 502 cm⁻¹ (86% O). The lowest vibration that adds 0.1 or more is at 216 cm⁻¹ (42% Sn, 31% Mg, 16% O and 10% Mn), and adds 0.36. The polar vibrations' mean frequency, weighted by what each adds and taken over inverse squares, is 350 cm⁻¹.", "The lowest optical vibration's kinetic energy is 42% Sn, 31% Mg, 16% O and 10% Mn, and the highest one's 100% O.", "For comparison, the crystal was relaxed again and calculated wholly in PBEsol, with a U of 3.9 eV on Mn. Its volume there is 0.6% larger. Its gap on the k-mesh is then 1.84 eV. That gives a mean electronic permittivity of 5.77 and a static one of 14.0, with the lowest vibration at 207 cm⁻¹. That relaxation, and any run in PBEsol with phonons or Berry phases, count in this record's times, but not in its values."]}, "run_times": {"this_property": ["r²SCAN+U finite-difference Γ-point phonons with their ground state (10 atoms, 162 k-points, spin-polarised): 3.4 min on 16 vCPUs (Intel Xeon).", "r²SCAN+U single point with Berry-phase polarisation (10 atoms, 6×6×6 k-mesh, spin-polarised): 26 s on 4 vCPUs (Intel Xeon).", "r²SCAN+U single point with Berry-phase polarisation, 20 runs (10 atoms, 6×6×6 k-mesh, spin-polarised): 7 to 33 s each on 16 vCPUs, summing to 6.0 min.", "HSE06 single point (10 atoms, 50 k-points, spin-polarised): 11 s on 16 vCPUs (AMD EPYC).", "HSE06 DFPT permittivity and Born charges with their ground state (10 atoms, 50 k-points, further k-points of its own for the field's response, spin-polarised): 94 s on 16 vCPUs (Intel Xeon).", "PBEsol+U single point, 2 runs (10 atoms, spin-polarised): 11 s (98 k-points) and 33 s (432 k-points) on 4 vCPUs (Intel Xeon).", "PBEsol+U relaxation (10 atoms, 98 k-points, spin-polarised, 6 steps): 20 s on 4 vCPUs (Intel Xeon).", "PBEsol+U single point with band energies (10 atoms, 432 k-points, bands at 93 k-points, spin-polarised): 12 s on 16 vCPUs (AMD EPYC).", "PBEsol+U single point with band energies, 3 runs (10 atoms, 432 k-points, spin-polarised): from 37 s (bands at 55 k-points) to 38 s (bands at 15 k-points) on 4 vCPUs (Intel Xeon), summing to 1.9 min.", "PBEsol+U DFPT Γ-point phonons, permittivity and Born charges with their ground state (10 atoms, 162 k-points, further k-points of its own for the field's response, spin-polarised): 58 s on 16 vCPUs (Intel Xeon).", "Together these used 3.5 vCPU-hours."]}}